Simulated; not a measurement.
{"formula": "Fr2BeTe2", "space_group": "Ibam", "property": "lattice thermal conductivity", "of": {"temperature_K": 300}, "method": {"name": "the phonons' Boltzmann equation by relaxation times, with three-phonon and isotope scattering, and wave-like tunnelling between branches, on forces from r²SCAN+rVV10", "program": "The DFT code and phono3py 4.13, with our own scripts for the force constants", "known_error": "In our tests near 300 K, some in PBEsol, crystals that were too anharmonic for this method or had imaginary modes came out at 0.3 to 4 times the measured value."}, "notes": ["The crystal is taken as perfectly ordered, and any mixing of its elements on one kind of site, as in a solid solution, would usually lower the conductivity, and greatly if their masses differ widely.", "Fr is taken as one isotope, and the defects that radioactive decay leaves in a real crystal, which lower its conductivity, are left out.", "Wavevectors q are in the reciprocal axes of the conventional cell. After ≡ comes the shortest equivalent one.", "The vibrations are calculated without spin–orbit coupling, which can shift them with such heavy atoms.", "The remaining notes are on the crystal's structure and ground state.", "Nearly all the compounds of Fr from which the hull is built are copies of like elements' compounds, so a missing competing phase is likelier than usual.", "The gap in r²SCAN+rVV10 is typically 20 to 30% too narrow, by our tests.", "With spin–orbit coupling a gap in r²SCAN+rVV10 is usually too narrow, so it needn't be nearer the real one than the gap without."], "caution": "Some of these results are doubtful; see the notes after them.", "values": {"conductivity_W_per_m_K": null}, "structure": {"cell": {"a": 7.822, "b": 15.209, "c": 6.84}, "sites": [["Fr", "8j", 0.1678, 0.3523, 0], ["Be", "4a", 0, 0, 0.25], ["Te", "8j", 0.1619, 0.0896, 0]], "relaxed_in": "r²SCAN+rVV10", "starting_structure": "a guess, made by putting other elements into another crystal's structure, with its cell estimated from like compounds, by learned potentials and a fit to DFT's volumes"}, "ground_state": {"method": "r²SCAN+rVV10", "program": "dft", "energy_above_hull_meV_per_atom": 0, "magnetic_order": "none"}, "notes_on_the_results": {"notes": ["The conductivity isn't settled, since the fitted force constants give imaginary phonons, among them one of 5i cm⁻¹ at the zone-boundary point q = (0, 0, 1) ≡ (0, 1, 0) (in the Brillouin zone of Ibam), moving the atoms mostly along c, with 60% of its kinetic energy on Fr and 39% on Te, which may be the fit's error or a real instability.", "With the imaginary modes simply left out, phono3py gives 0.87 W/(m K) at 300 K, as a mean over directions, with principal values from 0.41 to 1.5. That is by relaxation times and tunnelling, and without four-phonon scattering. It may be far off, and counts as no value. In our test in DFT, five real crystals with modes of up to 110i cm⁻¹ came out at 0.3 to 1.9 times their measured conductivities.", "Its harmonic spectrum, by frozen waves, leaves it unsettled whether any mode is imaginary. The lowest came out at 4i cm⁻¹ at the zone-boundary point q = (0, 0, 1) ≡ (0, 1, 0)."]}, "run_times": {"this_property": ["Drawing of randomly displaced supercells: 1 s on 4 vCPUs (AMD EPYC).", "r²SCAN+rVV10 single point, 132 runs: from 25 s (30 atoms, 2×2×2 k-mesh) to 3.0 min (50 atoms, 6 k-points) on 16 vCPUs, summing to 2.5 h.", "r²SCAN DFPT permittivity and Born charges with their ground state (10 atoms, 48 k-points, 4×4×4 k-mesh for the field's response in a reduced basis): 3.1 min on 16 vCPUs (Intel Xeon).", "phono3py, harmonic phonons, after a fit of force constants to given forces (10 atoms, 990 q-points): 33 s on 16 vCPUs (Intel Xeon).", "phono3py, phonon Boltzmann transport by relaxation times with three-phonon scattering, after a fit of force constants to given forces (10 atoms, 990 q-points): 2.1 min on 16 vCPUs (Intel Xeon).", "Together these used 42 vCPU-hours."]}}